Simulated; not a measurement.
{"formula": "CaBiSc2O6", "space_group": "R3", "property": "orbital make-up of the electronic states", "method": {"name": "r²SCAN, with Löwdin's projections of the states", "program": "our DFT code", "known_error": "In our tests on 61 crystals, our DFT code and VASP agreed within 0.05 eV on a centre and 1 point on a share nine times in ten, but another choice of orbitals often changes a share by 10 to 60% of itself, and typically moves a centre by 0.1 eV, or by 0.3 for an early metal's d and 0.7 for a metal's p."}, "notes": ["Our DFT code projects the states on free atoms' orbitals, made orthogonal by Löwdin's method, and our own script averages over energy, so counts and shares are approximate.", "A shell's centre is the mean energy of the middle 80% of its filled states, over all its element's atoms, and its marks are the means around their 10% and 90% points. Its count includes its share of the bonds, so a formally empty shell has one too.", "What a shell has below the lowest energy that is counted, as in the 2s bands of N, O and F, is left out, so its count can be short.", "Energies are from the valence-band top, and states are counted down to −12 eV, or −17 for Bi 6s. A shell may have gaps between its marks, so its centre is a mean and needn't be a level. Weight in a distant band can pull a mark far out, and the centre too.", "The shares of the highest filled and the lowest empty state are means over any states that are degenerate with them. Those within 0.3 eV can differ, since a flatter band nearby can outweigh that state.", "The rest of the states lies in shells that aren't named, such as most elements' outer s, or in no orbital, as between the atoms. Most metals' empty p shells aren't projected on, so their neighbours' counts and shares take in part of that weight.", "The empty d shell of Ca is projected on for the shares, and not for the counts.", "The d shells of Ca and Sc are wide enough to take in part of the neighbours' states, so their weight in the filled states can be too high.", "These states are calculated without spin–orbit coupling, which would split Bi 6p.", "The remaining notes are on the crystal's structure and ground state.", "r²SCAN can choose the wrong magnetic order, or give one to a crystal that really has none."], "caution": "The crystal's structure or ground state is in some doubt; see the notes after the results.", "structure": {"cell": {"a": 5.605, "c": 14.448}, "sites": [["Ca", "3a", 0, 0, 0], ["Bi", "3a", 0, 0, 0.4902], ["Sc", "3a", 0, 0, 0.2765], ["Sc", "3a", 0, 0, 0.7768], ["O", "9b", 0.017, 0.3915, 0.5414], ["O", "9b", 0.0265, 0.6162, 0.0457]], "relaxed_in": "r²SCAN", "starting_structure": "a calculated one from the Alexandria database"}, "values": {"filled_shells": {"Bi 6s": {"electrons_per_atom": 1.5, "centre_eV": -8.55, "lower_mark_eV": -9.6, "upper_mark_eV": -0.6}, "Bi 6p": {"electrons_per_atom": 1.2, "centre_eV": -4.21, "lower_mark_eV": -4.8, "upper_mark_eV": -2.6}, "Sc 3d": {"electrons_per_atom": 1.2, "centre_eV": -3.08, "lower_mark_eV": -4.6, "upper_mark_eV": -1.7}, "O 2p": {"electrons_per_atom": 5.0, "centre_eV": -2.54, "lower_mark_eV": -4.3, "upper_mark_eV": -1.3}}, "shares_within_0.3_eV_of_the_valence_band_top_percent": {"O 2p": 68, "Bi 6s": 20, "Sc 3d": 4, "Bi 6p": 3, "Ca 3d": 1, "the rest": 4}, "shares_within_0.3_eV_of_the_conduction_band_bottom_percent": {"O 2p": 65, "Bi 6s": 21, "Sc 3d": 6, "Bi 6p": 1, "Ca 3d": 1, "the rest": 4}, "shares_of_the_highest_filled_state_percent": {"O 2p": 71, "Bi 6s": 19, "Sc 3d": 4, "Bi 6p": 2, "Ca 3d": 1, "the rest": 4}, "shares_of_the_lowest_empty_state_percent": {"O 2p": 62, "Bi 6s": 24, "Sc 3d": 8, "Bi 6p": 2, "Ca 3d": 2, "the rest": 3}}, "ground_state": {"method": "r²SCAN", "program": "our DFT code", "energy_above_hull_meV_per_atom": 76, "magnetic_order": "antiferromagnetic", "kind_of_order_is_decided_in_this_method": false}, "notes_on_the_results": {"notes": ["The remaining notes are on the crystal's structure and ground state.", "The magnetic order is undecided, since the lowest states are too close to rank with confidence.", "The gap depends on the order: in r²SCAN and on the same k-points, another state, with a net moment of 1.0 μB per formula unit, has a gap that is 0.30 eV narrower.", "Where a spin is spread over several atoms, as here, the gap in r²SCAN was typically about half of HSE06's in our tests.", "By the formula's charges, its Bi has a partly filled s shell, so in the real crystal those ions may split into two valences, and have no moments. In our tests the lowest forms of BaBiO₃, SrBiO₃ and BiO₂ had two Bi sites and no moments."]}, "run_times": {"this_property": ["Our DFT code, r²SCAN single point with density of states, 2 runs (20 atoms, 6×6×6 k-mesh, 12×12×12 k-mesh for the density of states, spin-polarised): 3.0 to 4.5 min each on 16 vCPUs (AMD EPYC).", "Of these, the runs added for the analysis of the shells (methods run: r²SCAN) used 71 vCPU-minutes.", "Of these, the runs added for the analysis of the band edges (methods run: r²SCAN) used 49 vCPU-minutes.", "A calculation may also rest on runs that weren't added for it."]}}